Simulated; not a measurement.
{"material": "amorphous SiO₂/largely crystalline HfO₂ with an oxide layer of 50% Sr and 50% Zr, at 10.9×10¹⁴ cations/cm²", "family": "thinner and thicker dipole layers between amorphous silica and largely crystalline hafnia", "design": {"dopant": "Zr", "codopant": "Sr", "share": 50, "cations": 12}, "added_cations_1e14_per_cm2": {"Sr": 5.44, "Zr": 5.44}, "method": "Learned potentials made this structure. NEP89 quenched the two films, and PET-MAD relaxed them, and then, with every mass set to 25 u, melted the middle of the stack at 5000 K, held it at 3200 K for 4.5 ps, cooled it to 1400 K in 9 ps and then to 100 K, and relaxed it. r²SCAN at 500 eV (PAW, Γ point, dipole correction) then relaxed it for up to 12 steps, towards 0.12 eV/Å. Atoms tagged 0 stayed where the potentials put them, and those tagged 2 moved as one body. The undoped stacks' and crystalline oxides' values were calculated beforehand in the DFT code, with the same PAW files. A threshold shift is the vacuum step of a blank, which is the same stack with a layer of HfO₂, less this stack's. The blank's layer has as many cations as this one. What HSE06 adds to the blank is taken from a blank with eight. No cell was tested for whether bonds still join the silica to the hafnia.", "check_against_measurements": "At this dose the method failed its check. With La, Al and Y, mean shifts from the blank were 0.37 V off, where predicting no shift gives 0.29, though the three came out in the measured order. From the stack with no layer, which wasn't the check's zero, they were 0.20 V off. The measured values were interpolated or scaled from other doses, and the other elements and quantities are unchecked at this one. Measured with Sr alone, in other stacks: the most negative of five caps of unknown dose (Kirsch et al., Applied Physics Letters, 2008), whose shifts were 0.25 to 0.6 V in size (Sivasubramani et al., VLSI Symposium 2007). No measured shift was compared for Zr.", "limits": "There is no silicon channel, gate metal or fixed charge, and the layer was put at the interface by hand. The potentials have no explicit long-range electrostatics. PET-MAD's energies favour large dipoles more than r²SCAN's do, so it probably exaggerates differences between layers. The slab's free faces can set its gap. The melt's height is fixed by an assumed volume for each oxide, which the added thickness mostly repeats.", "note": "This is one small glass. Its step scatters from glass to glass by 0.6 to 1.2 V, depending on the layer, so only the mean of many is a prediction. A state's shares are as the DFT code divides it among the atoms, and another division would give other shares.", "zero_of_the_shifts": "The blank only adds HfO₂ to HfO₂, which should shift nothing, yet its vacuum step lies 0.41 ± 0.05 V from that of the stack with no layer, for an unknown cause. So the zero of these shifts is unsure by about that much, and those from the blank were mostly more negative than the measured ones.", "threshold_shift_of_all_cells_V": {"mean": -0.906, "standard_error": 0.074, "cells": 127, "mean_from_the_stack_with_no_layer": -0.501}, "r2SCAN": {"vacuum_step_hafnia_less_silica_eV": 0.615, "slab_gap_eV": 3.724, "highest_filled_state_shares": {"O": 0.95, "Si": 0.0, "Hf": 0.05, "Sr": 0.0, "Zr": 0.0}, "lowest_empty_state_shares": {"O": 0.7, "Si": 0.28, "Hf": 0.0, "Sr": 0.02, "Zr": 0.0}, "threshold_shift_V": -2.489, "largest_force_left_eV_per_angstrom": 0.096, "dopants": {"Sr": {"effective_coordination_number": 5.85, "oxygen_bond_angstrom": 2.547, "share_of_its_oxygens_on_Si": 0.44, "share_of_its_oxygens_on_Hf": 0.44}, "Zr": {"effective_coordination_number": 5.14, "oxygen_bond_angstrom": 2.069, "share_of_its_oxygens_on_Si": 0.26, "share_of_its_oxygens_on_Hf": 0.59}}, "Si_O_Si_bridges": 43, "oxygens_on_one_Si": 10, "O_O_bonds": 0}, "structure_from_the_learned_potentials": {"cell_angstrom": [10.5, 10.5, 30.0], "elements": "O O O O Si O O Si O Si O Si O O O O O Si Si O O Si Si Si O Si O O O Si O O O Si Si O O O Si O Si O O Si O Si O O Si O O O O O Si O O O O O O Si O Si Si O O O Si O O Si O O Hf O O O O O Hf O Hf Hf O O O Hf Hf O Hf Hf O O Hf Hf O O O O O O O O O Hf O O Hf Hf O O O O O O O Hf O O O Hf Hf Hf O Hf Hf O O O Hf O O O Hf O O O Hf O Hf O Hf O Sr Sr Zr O O O O Sr O O Zr O O Zr O O Sr Zr O O O Sr Sr O O O Zr O O Zr", "tags": "111010101100111010101010011111110101000001110000000000011001110011110001112212122212112122222111111122121221212212112121112111222212211221112122111111111111111111111111111111", "positions_angstrom": [[9.921, 6.465, 11.499], [7.952, 8.171, 9.746], [9.675, 2.609, 12.099], [5.884, 2.443, 5.428], [0.24, 2.881, 10.937], [0.564, 1.267, 5.343], [6.84, 2.006, 12.145], [8.22, 1.629, 8.228], [8.899, 5.936, 9.083], [4.174, 5.177, 10.39], [4.979, 0.571, 7.193], [3.121, 4.092, 7.61], [7.18, 10.052, 11.355], [0.8, 9.15, 9.839], [1.344, 8.456, 12.508], [8.508, 2.124, 5.188], [9.596, 9.48, 11.626], [9.2, 8.319, 5.805], [1.577, 8.066, 8.94], [8.0, 7.351, 5.199], [5.684, 0.924, 9.804], [5.835, 0.018, 8.446], [8.187, 8.799, 11.25], [1.862, 1.843, 8.705], [3.276, 1.653, 5.559], [4.509, 7.72, 8.984], [8.086, 1.866, 9.843], [3.232, 4.911, 9.031], [0.48, 7.607, 14.942], [1.63, 8.45, 14.15], [10.429, 4.281, 10.178], [0.941, 6.612, 9.307], [7.012, 6.582, 7.476], [10.253, 5.85, 10.043], [3.934, 6.487, 6.097], [3.078, 8.206, 9.538], [9.583, 1.3, 7.425], [5.411, 6.386, 5.403], [4.66, 1.943, 6.377], [0.157, 7.94, 5.156], [6.974, 6.236, 5.875], [1.401, 0.416, 11.717], [3.0, 1.58, 9.845], [8.71, 6.196, 12.573], [1.915, 0.639, 7.613], [9.534, 1.0, 5.821], [1.792, 3.168, 7.742], [2.84, 7.321, 5.238], [8.152, 7.243, 8.436], [7.395, 0.229, 8.04], [2.162, 9.77, 5.352], [4.149, 7.168, 7.539], [7.429, 4.682, 5.556], [3.195, 5.057, 6.323], [1.643, 8.293, 5.735], [5.119, 3.945, 10.593], [3.502, 5.644, 11.797], [9.048, 9.944, 5.554], [7.467, 2.858, 7.47], [7.853, 7.642, 12.387], [5.121, 6.53, 9.897], [6.923, 1.074, 10.854], [4.41, 3.12, 7.467], [1.981, 0.748, 5.968], [2.622, 1.545, 11.455], [0.483, 1.908, 9.622], [5.508, 8.98, 8.78], [3.629, 1.408, 12.642], [7.337, 3.072, 5.862], [9.196, 7.953, 7.408], [1.437, 8.235, 7.332], [0.715, 9.476, 11.435], [9.118, 2.244, 14.743], [0.548, 8.487, 21.162], [2.217, 0.576, 24.416], [0.464, 6.974, 24.841], [5.562, 5.907, 14.681], [2.22, 9.822, 22.832], [9.274, 3.152, 19.118], [5.718, 9.83, 22.829], [9.216, 0.577, 24.414], [5.717, 7.303, 23.029], [9.255, 2.816, 16.659], [5.717, 0.58, 24.413], [5.597, 1.369, 19.141], [0.454, 3.855, 16.011], [5.717, 2.053, 23.023], [7.291, 2.425, 19.347], [7.468, 8.416, 23.312], [7.468, 4.534, 24.786], [5.717, 5.829, 24.417], [0.468, 3.162, 23.314], [3.968, 4.533, 24.789], [6.727, 8.725, 18.653], [5.861, 4.952, 20.635], [0.619, 2.015, 19.344], [6.31, 4.16, 18.829], [7.508, 1.998, 17.327], [0.316, 0.41, 20.515], [0.447, 5.773, 21.116], [0.467, 4.532, 24.786], [9.218, 7.298, 23.02], [2.488, 1.028, 19.482], [7.47, 6.976, 24.839], [7.44, 3.409, 21.152], [7.468, 3.166, 23.312], [2.217, 7.295, 23.026], [9.741, 5.786, 18.875], [3.966, 8.414, 23.316], [9.33, 4.662, 20.625], [7.467, 9.784, 24.787], [0.466, 9.782, 24.783], [4.148, 9.525, 19.049], [2.217, 2.045, 23.025], [3.758, 8.643, 21.285], [4.072, 3.923, 21.039], [3.965, 6.975, 24.844], [4.032, 0.86, 18.134], [9.218, 2.048, 23.025], [7.441, 8.702, 21.231], [5.315, 6.771, 19.983], [2.19, 4.577, 20.668], [3.966, 3.166, 23.314], [6.198, 4.79, 16.357], [4.298, 4.838, 17.045], [2.209, 9.717, 20.424], [2.217, 5.826, 24.418], [5.716, 4.581, 22.831], [3.966, 1.725, 24.84], [3.968, 9.783, 24.79], [0.638, 7.106, 19.581], [7.466, 1.727, 24.838], [9.215, 9.826, 22.829], [1.641, 8.721, 18.766], [5.568, 8.684, 20.386], [9.218, 4.575, 22.828], [0.467, 1.723, 24.844], [0.526, 3.236, 21.116], [9.17, 9.696, 20.661], [1.859, 3.613, 18.843], [9.217, 5.828, 24.412], [8.365, 4.635, 16.539], [0.468, 8.411, 23.311], [2.219, 4.574, 22.833], [7.167, 4.274, 9.858], [7.38, 7.771, 15.081], [7.956, 6.952, 18.533], [5.246, 0.103, 16.635], [1.701, 2.916, 11.701], [2.92, 4.249, 14.68], [0.041, 1.422, 17.503], [4.708, 1.688, 14.717], [7.744, 5.923, 20.445], [1.567, 6.02, 16.992], [2.458, 4.075, 16.801], [7.862, 4.889, 12.126], [2.486, 6.231, 19.665], [7.95, 3.163, 13.379], [9.396, 8.391, 19.159], [3.004, 7.544, 14.322], [0.048, 9.442, 16.797], [3.775, 5.778, 13.798], [9.106, 7.276, 16.822], [3.206, 2.1, 16.71], [6.496, 3.376, 14.755], [1.019, 1.854, 14.09], [3.773, 7.195, 17.853], [6.515, 6.606, 17.105], [1.579, 9.95, 14.761], [8.163, 9.794, 16.179], [7.04, 10.438, 17.556], [9.058, 5.94, 14.11], [8.134, 0.513, 19.546], [10.29, 5.939, 15.987]]}, "structure_after_r2SCAN": {"cell_angstrom": [10.5, 10.5, 30.0], "elements": "O O O O Si O O Si O Si O Si O O O O O Si Si O O Si Si Si O Si O O O Si O O O Si Si O O O Si O Si O O Si O Si O O Si O O O O O Si O O O O O O Si O Si Si O O O Si O O Si O O Hf O O O O O Hf O Hf Hf O O O Hf Hf O Hf Hf O O Hf Hf O O O O O O O O O Hf O O Hf Hf O O O O O O O Hf O O O Hf Hf Hf O Hf Hf O O O Hf O O O Hf O O O Hf O Hf O Hf O Sr Sr Zr O O O O Sr O O Zr O O Zr O O Sr Zr O O O Sr Sr O O O Zr O O Zr", "tags": "111010101100111010101010011111110101000001110000000000011001110011110001112212122212112122222111111122121221212212112121112111222212211221112122111111111111111111111111111111", "positions_angstrom": [[9.907, 6.546, 11.402], [7.941, 8.208, 9.707], [9.703, 2.806, 12.012], [5.884, 2.443, 5.428], [0.315, 2.967, 10.893], [0.564, 1.267, 5.343], [6.782, 2.15, 12.046], [8.22, 1.629, 8.228], [8.891, 5.914, 9.041], [4.021, 5.276, 10.408], [4.979, 0.571, 7.193], [3.121, 4.092, 7.61], [7.152, 10.121, 11.316], [0.759, 9.253, 9.727], [1.376, 8.485, 12.307], [8.508, 2.124, 5.188], [9.577, 9.558, 11.548], [9.2, 8.319, 5.805], [1.566, 8.125, 8.929], [8.0, 7.351, 5.199], [5.679, 0.981, 9.754], [5.835, 0.018, 8.446], [8.172, 8.881, 11.189], [1.862, 1.843, 8.705], [3.276, 1.653, 5.559], [4.484, 7.751, 8.98], [8.074, 1.912, 9.818], [3.226, 4.944, 8.982], [0.113, 7.648, 14.49], [1.383, 8.517, 13.969], [10.658, 4.36, 10.091], [0.935, 6.682, 9.261], [7.012, 6.582, 7.476], [10.267, 5.877, 9.979], [3.934, 6.487, 6.097], [3.069, 8.287, 9.514], [9.583, 1.3, 7.425], [5.411, 6.386, 5.403], [4.66, 1.943, 6.377], [0.157, 7.94, 5.156], [6.974, 6.236, 5.875], [1.357, 0.475, 11.633], [3.028, 1.572, 9.774], [8.6, 6.218, 12.322], [1.915, 0.639, 7.613], [9.534, 1.0, 5.821], [1.792, 3.168, 7.742], [2.84, 7.321, 5.238], [8.152, 7.243, 8.436], [7.395, 0.229, 8.04], [2.162, 9.77, 5.352], [4.149, 7.168, 7.539], [7.429, 4.682, 5.556], [3.195, 5.057, 6.323], [1.643, 8.293, 5.735], [4.92, 4.054, 10.787], [3.166, 5.91, 11.605], [9.048, 9.944, 5.554], [7.467, 2.858, 7.47], [7.825, 7.711, 12.3], [5.073, 6.548, 9.884], [6.9, 1.154, 10.829], [4.41, 3.12, 7.467], [1.981, 0.748, 5.968], [2.642, 1.506, 11.378], [0.486, 1.945, 9.599], [5.51, 8.985, 8.77], [3.768, 1.198, 12.393], [7.337, 3.072, 5.862], [9.196, 7.953, 7.408], [1.437, 8.235, 7.332], [0.688, 9.549, 11.326], [8.895, 2.401, 14.494], [0.237, 8.739, 20.535], [1.898, 0.877, 23.804], [0.146, 7.276, 24.228], [5.301, 6.113, 14.236], [1.902, 10.124, 22.22], [8.949, 3.387, 18.588], [5.399, 10.131, 22.216], [8.897, 0.878, 23.802], [5.399, 7.604, 22.417], [8.961, 3.082, 16.361], [5.398, 0.881, 23.8], [5.235, 1.613, 18.63], [0.131, 4.122, 15.682], [5.398, 2.354, 22.41], [6.927, 2.648, 18.86], [7.15, 8.718, 22.7], [7.149, 4.836, 24.173], [5.398, 6.13, 23.805], [0.15, 3.464, 22.702], [3.65, 4.835, 24.177], [6.389, 9.06, 18.05], [5.531, 5.265, 20.054], [0.341, 2.261, 18.879], [5.948, 4.412, 18.24], [7.123, 2.322, 16.828], [-0.007, 0.675, 20.007], [0.122, 6.07, 20.446], [0.148, 4.834, 24.173], [8.899, 7.599, 22.407], [2.189, 1.309, 19.024], [7.152, 7.278, 24.227], [7.104, 3.723, 20.565], [7.149, 3.468, 22.699], [1.898, 7.596, 22.414], [9.415, 6.078, 18.2], [3.647, 8.716, 22.704], [9.023, 4.954, 20.015], [7.149, 10.086, 24.175], [0.147, 10.083, 24.171], [3.804, 9.779, 18.447], [1.899, 2.347, 22.412], [3.445, 8.919, 20.681], [3.773, 4.218, 20.44], [3.646, 7.276, 24.232], [3.664, 1.106, 17.617], [8.9, 2.35, 22.412], [7.134, 8.963, 20.604], [5.06, 7.083, 19.378], [1.9, 4.904, 20.107], [3.648, 3.467, 22.702], [5.938, 5.017, 16.054], [3.932, 5.176, 16.488], [1.871, 9.963, 19.871], [1.898, 6.127, 23.805], [5.398, 4.882, 22.218], [3.648, 2.027, 24.228], [3.65, 10.085, 24.177], [0.386, 7.35, 18.881], [7.147, 2.028, 24.226], [8.896, 10.127, 22.217], [1.313, 9.039, 18.154], [5.244, 8.996, 19.798], [8.899, 4.876, 22.216], [0.148, 2.025, 24.231], [0.197, 3.541, 20.551], [8.871, 9.942, 20.07], [1.567, 3.873, 18.36], [8.898, 6.13, 23.799], [8.047, 4.924, 16.256], [0.149, 8.713, 22.699], [1.901, 4.876, 22.221], [6.828, 4.318, 9.624], [6.81, 8.11, 14.634], [7.583, 7.288, 18.009], [4.884, 0.42, 16.088], [1.784, 2.907, 11.654], [2.591, 4.341, 14.281], [-0.245, 1.636, 17.044], [4.533, 2.134, 14.324], [7.442, 6.193, 19.847], [1.164, 6.331, 16.713], [2.119, 4.352, 16.396], [7.735, 5.042, 11.65], [2.26, 6.558, 19.149], [7.872, 3.473, 13.184], [9.096, 8.669, 18.545], [2.757, 7.699, 14.391], [-0.428, 9.692, 16.311], [3.467, 5.959, 13.605], [8.594, 7.608, 16.222], [2.79, 2.363, 16.24], [6.342, 3.713, 14.431], [0.812, 2.017, 14.042], [3.43, 7.562, 17.194], [6.1, 6.892, 16.639], [1.246, 10.023, 14.53], [7.746, 10.147, 15.557], [6.679, 10.767, 16.976], [8.853, 5.603, 13.78], [7.813, 0.788, 18.98], [9.864, 6.141, 15.732]]}, "run_times": ["melt and quench of 2 cells with the learned potential PET-MAD, 64 runs (174 atoms): 2,868 to 5,263 s each on 4 vCPUs (AMD EPYC, Intel Xeon).", "r²SCAN relaxation, 127 runs (174 atoms): 126 to 1,047 s each on 16 vCPUs (AMD EPYC, Intel Xeon).", "HSE06 single point, 4 runs (174 atoms): 421 to 773 s each on 16 vCPUs (AMD EPYC)."]}